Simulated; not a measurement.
{"formula": "Ti2Ni5Rh", "space_group": "Pbam", "property": "Bader charges", "method": {"name": "r²SCAN, with Bader's analysis of the density", "program": "our DFT code", "known_error": "In our tests on over 100 crystals, our DFT code's and VASP's mean charges of an element differed by 0.01 e in the median, and by about 0.3 e at most, in perchlorates, where our DFT code's match a calculation with all the electrons."}, "notes": ["A Bader charge is not an oxidation state: in a salt it's usually smaller, and in an alloy it also counts how the atoms share the space.", "Our own script averages the atoms' charges, and gives any maximum of the density on a bond between two like atoms of a non-metal or metalloid to those atoms.", "Electrons between the atoms, as in an electride, count as an atom's unless the density has a maximum there."], "caution": "The crystal's structure or ground state is in some doubt; see the notes after the results.", "structure": {"cell": {"a": 5.147, "b": 10.272, "c": 3.587}, "sites": [["Ti", "4g", 0.2477, 0.3741, 0], ["Ni", "2b", 0, 0, 0.5], ["Ni", "4g", 0.2384, 0.1294, 0], ["Ni", "4h", 0.0103, 0.7528, 0.5], ["Rh", "2d", 0, 0.5, 0.5]], "relaxed_in": "r²SCAN", "starting_structure": "a calculated one from the Alexandria database"}, "values": {"mean_charges_e": {"Ti": 1.48, "Ni": -0.42, "Rh": -0.84}, "mean_basin_volumes_Å3": {"Ti": 8.8, "Ni": 12.2, "Rh": 16.1}}, "ground_state": {"method": "r²SCAN", "program": "our DFT code", "energy_above_hull_meV_per_atom": 5, "magnetic_order": "ferromagnetic", "kind_of_order_is_decided_in_this_method": false}, "notes_on_the_results": {"notes": ["The remaining notes are on the crystal's structure and ground state.", "The magnetic order is undecided, since the lowest states are too close to rank with confidence. DFT often gives a metal weak moments that the real one lacks, so this one's may not be real."]}, "run_times": {"this_property": ["Our DFT code, r²SCAN single point with Bader charges (16 atoms, 448 k-points, spin-polarised): 84 s on 16 vCPUs (AMD EPYC)."]}}